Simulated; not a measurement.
{"formula": "BaHgSbH", "space_group": "P3m1", "property": "orbital make-up of the electronic states", "method": {"name": "r²SCAN+rVV10, with Löwdin's projections of the states", "program": "our DFT code", "known_error": "In our tests on 61 crystals, our DFT code and VASP agreed within 0.05 eV on a centre and 1 point on a share nine times in ten, but another choice of orbitals often changes a share by 10 to 60% of itself, and typically moves a centre by 0.1 eV, or by 0.3 for an early metal's d and 0.7 for a metal's p."}, "notes": ["Our DFT code projects the states on free atoms' orbitals, made orthogonal by Löwdin's method, and our own script averages over energy, so counts and shares are approximate.", "A shell's centre is the mean energy of the middle 80% of its filled states, over all its element's atoms, and its marks are the means around their 10% and 90% points. Its count includes its share of the bonds, so a formally empty shell has one too.", "Energies are from the valence-band top, and states are counted down to −12 eV, or −17 for Ba 5p, Hg 5d, Sb 5s and Sb 5p. A shell may have gaps between its marks, so its centre is a mean and needn't be a level. Weight in a distant band can pull a mark far out, and the centre too.", "The shares of the highest filled and the lowest empty state are means over any states that are degenerate with them. Those within 0.3 eV can differ, since a flatter band nearby can outweigh that state.", "The empty d shell of Ba is projected on for the shares, and not for the counts.", "The d shell of Ba is wide enough to take in part of the neighbours' states, so its weight in the filled states can be too high.", "These states are calculated without spin–orbit coupling, which would split Ba 5p, Hg 5d and Sb 5p, and could mix or swap the make-up of the band edges.", "The remaining notes are on the crystal's structure and ground state.", "The ground state's two gaps alone don't show whether spin–orbit coupling has inverted the bands.", "With spin–orbit coupling a gap in r²SCAN+rVV10 is usually too narrow, unless the bands are inverted, so it needn't be nearer the real one than the gap without."], "caution": "Some of these results are doubtful; see the notes after them.", "structure": {"cell": {"a": 4.744, "c": 5.22}, "sites": [["Ba", "1a", 0, 0, 0], ["Hg", "1b", "1/3", "2/3", 0.4243], ["Sb", "1c", "2/3", "1/3", 0.5627], ["H", "1b", "1/3", "2/3", 0.0596]], "relaxed_in": "r²SCAN+rVV10", "starting_structure": "a calculated one from the Alexandria database"}, "values": {"filled_shells": {"Ba 5p": {"electrons_per_atom": 6.0, "centre_eV": -13.56, "lower_mark_eV": -13.7, "upper_mark_eV": -13.1}, "Hg 5d": {"electrons_per_atom": 9.9, "centre_eV": -7.54, "lower_mark_eV": -8.1, "upper_mark_eV": -6.7}, "Sb 5s": {"electrons_per_atom": 1.8, "centre_eV": -9.0, "lower_mark_eV": -10.0, "upper_mark_eV": -5.1}, "Sb 5p": {"electrons_per_atom": 4.6, "centre_eV": -1.94, "lower_mark_eV": -5.7, "upper_mark_eV": -0.8}, "H 1s": {"electrons_per_atom": 1.5, "centre_eV": -3.53, "lower_mark_eV": -7.6, "upper_mark_eV": -1.0}}, "shares_within_0.3_eV_of_the_valence_band_top_percent": {"Sb 5p": 73, "Ba 5d": 8, "H 1s": 7, "Hg 5d": 6, "the rest": 6}, "shares_within_0.3_eV_of_the_conduction_band_bottom_percent": {"Sb 5p": 28, "Sb 5s": 17, "Ba 5d": 6, "H 1s": 3, "Hg 5d": 2, "the rest": 44}, "shares_of_the_highest_filled_state_percent": {"Sb 5p": 86, "Hg 5d": 6, "Ba 5d": 1, "the rest": 6}, "shares_of_the_lowest_empty_state_percent": {"Sb 5p": 24, "Sb 5s": 20, "Hg 5d": 2, "Ba 5d": 2, "H 1s": 2, "the rest": 50}}, "ground_state": {"method": "r²SCAN+rVV10", "program": "our DFT code", "energy_above_hull_meV_per_atom": 0, "magnetic_order": "none"}, "notes_on_the_results": {"notes": ["The highest energy at which Ba 5p holds most of the states is −13.35 eV, and the next band begins 2.95 eV above that.", "At the conduction-band bottom the band is so light that few k-points lie near it, so the shares within 0.3 eV of it may be off by 10 points.", "The rest of the states lies in shells that aren't named, such as most elements' outer s, or in no orbital, as between the atoms. At the conduction-band bottom it is so large that the named shells are a poor description. Most metals' empty p shells aren't projected on, so their neighbours' counts and shares take in part of that weight.", "The remaining notes are on the crystal's structure and ground state.", "In r²SCAN+rVV10, a gap as narrow as this crystal's is often half the real one, or less."]}, "run_times": {"this_property": ["Our DFT code, r²SCAN+rVV10 single point with density of states, 2 runs (4 atoms, 294 k-points, 2,156-point k-mesh for the density of states): 35 s each on 4 vCPUs (Intel Xeon).", "Of these, the runs added for the analysis of the shells (methods run: r²SCAN+rVV10) used 2.3 vCPU-minutes.", "Of these, the runs added for the analysis of the band edges (methods run: r²SCAN+rVV10) used 2.3 vCPU-minutes.", "A calculation may also rest on runs that weren't added for it."]}}